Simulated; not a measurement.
{"formula": "Ag3(SO4)F", "space_group": "P-43m", "property": "large polarons", "method": {"name": "r²SCAN, by Fröhlich's model and Feynman's solution of it, from the band masses, the Born charges and the vibrations at Γ", "program": "dft", "known_error": "In our tests on six simple semiconductors and halides, the electrons' coupling lay within 20% of the value that follows from measurements in five (listed by Devreese, arXiv:cond-mat/0004497) and was half of it in CuCl (whose measured phonon we took from memory), and holes, edges of d or f bands and compounds of Pb, Bi or Po weren't tested."}, "notes": ["Masses are in electron masses, at the polar phonons' energy from each band edge, and α is the Fröhlich coupling. The model leaves out short-range forces, which can trap a carrier whatever its α.", "The remaining notes are on the crystal's structure and ground state.", "r²SCAN puts Cu's and Ag's filled d levels too high, so such a compound's gap is typically 0.8 to 1.5 eV too narrow, and can close."], "caution": "Some of these results are doubtful; see the notes after them.", "structure": {"cell": {"a": 4.995}, "sites": [["Ag", "3c", 0, 0.5, 0.5], ["S", "1a", 0, 0, 0], ["O", "4e", 0.1717, 0.1717, 0.1717], ["F", "1b", 0.5, 0.5, 0.5]], "relaxed_in": "r²SCAN", "starting_structure": "a calculated one, made by putting other elements into a structure from the Materials Project or the Crystallography Open Database and relaxing it with the learned potential PET-OMat"}, "values": {"electron_frohlich_coupling": 2.32, "electron_polaron_binding_meV": 92, "electron_polaron_mass_m_e": 0.68, "hole_frohlich_coupling": 4.18, "hole_polaron_binding_meV": 170, "hole_polaron_mass_m_e": 3.8, "mean_longitudinal_polar_phonon_meV": 38}, "ground_state": {"method": "r²SCAN", "program": "dft", "energy_above_hull_meV_per_atom": 7, "magnetic_order": "none"}, "notes_on_the_results": {"notes": ["ε∞ is 3.43 and ε₀ is 8.70, and 1/ε∞ − 1/ε₀, as a mean over directions, is 0.177. The longitudinal polar modes that screen most lie between 22 and 138 meV. One mean stands for them only roughly.", "Electrons, at Γ: the conductivity mass is 0.43, and α uses ⟨√m⟩² = 0.43. Summed over the polar modes, α is 2.32, and with a mean phonon of 38 meV the length √(ħ/2mω) is 15.2 Å. The polaron is bound by 91.7 meV, and its mass is 0.68.", "Holes, at M: the conductivity mass is 1.4, and α uses ⟨√m⟩² = 1.4. Summed over the polar modes, α is 4.18, and with a mean phonon of 38 meV the length √(ħ/2mω) is 8.4 Å. The polaron is bound by 170 meV, and its mass is 3.8.", "With so narrow a calculated gap, ε∞ and a light band's mass can be far off, and the polarons' values with them."]}, "run_times": {"this_property": ["r²SCAN DFPT Γ-point phonons, permittivity and Born charges with their ground state (9 atoms, 128 k-points, further k-points of its own for the field's response): 90 s on 4 vCPUs (Intel Xeon Platinum 8124M).", "r²SCAN single point with band energies, 2 runs (9 atoms, 5×5×5 k-mesh, bands at 49 k-points): 10 s each on 4 vCPUs (AMD EPYC).", "Together these used 7.3 vCPU-minutes."]}}